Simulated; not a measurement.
{"formula": "Ta5AlSi2", "space_group": "I4/mcm", "property": "optical response and colour of a metal", "method": {"name": "r²SCAN", "program": "dft", "known_error": "In our tests on 21 metals, its reflectance near 633 nm missed the measured one by 4 percentage points in the median, but by 19 to 28 in copper, TiN and AuAl₂, and in an earlier test by 38 in VN."}, "notes": ["The spectrum is that of independent particles, without local fields or spin–orbit coupling. The free electrons' damping isn't calculated, but taken as 0.1 eV. The transitions between bands are smeared by 0.1 eV, and their lifetimes, which would smooth peaks and dips, are left out.", "A reflectance is a flat surface's at normal incidence, and the colour is that of its mirror reflection in daylight. They and ε are means over polarisations. The film is free-standing and has that mean ε, and the sunlight is AM1.5G. The sphere is far smaller than the wavelength, and a value for a range is a mean over photon energy.", "The lowest plasmon is taken as the first energy at which ε₁ rises through zero with an ε₂ under 2, or under 5 if that zero is sharp. The strongest peak of energy loss can lie far higher. Over 8 eV ε₁ often grazes zero, so the plasmon can be many eV wide, and another zero could have counted. Its energy hasn't been tested against measurement."], "values": {"unscreened_plasma_energy_of_free_electrons_eV": 2.7, "least_unscreened_plasma_energy_over_polarisations_eV": 2.5, "polarisation_of_plasmon_and_onset": "along c", "lowest_plasmon_eV": 20.62, "interband_onset_eV": null, "reflectance_percent": {"450 nm": 46, "550 nm": 50, "633 nm": 52, "650 nm": 52}, "permittivity_at_633_nm": {"ε1": 2.9, "ε2": 21}, "interband_ε2": {"0.5 eV": 67, "0.75 eV": 48, "1 eV": 41, "1.25 eV": 35, "1.5 eV": 27, "2 eV": 20, "3 eV": 15, "5 eV": 12}, "colour_CIELAB": {"L*": 76, "a*": 0, "b*": 4, "C*": 4}, "sunlight_absorbed_by_an_opaque_piece_percent": 44, "daylight_through_a_10_nm_film_percent": 24, "width_of_hyperbolic_range_eV": 0.0, "absorption_of_a_small_sphere_in_water_um2_per_um3": {"400 to 700 nm": 13, "700 to 1350 nm": 4.7}, "mean_interband_ε2_from_800_to_2500_nm": 42}, "structure": {"cell": {"a": 6.598, "c": 11.906}, "sites": [["Ta", "4c", 0, 0, 0], ["Ta", "16l", 0.1647, 0.6647, 0.1482], ["Al", "4a", 0, 0, 0.25], ["Si", "8h", 0.3708, 0.8708, 0]], "relaxed_in": "r²SCAN", "starting_structure": "a guess, made by putting other elements into another crystal's structure, and relaxing or resizing it with learned potentials"}, "ground_state": {"method": "r²SCAN", "program": "dft", "energy_above_hull_meV_per_atom": 0, "magnetic_order": "none"}, "notes_on_the_results": {"notes": ["The free electrons' plasma energy is 2.70 eV (2.5 across c and 3.1 along c). The plasmon is given for light polarised along c, where the crystal conducts best. That polarisation's ε₁ first rises through zero at 0.78 eV, but with an ε₂ of 51 that is too damped to count as a plasmon. The lowest zero that is sharp, or has little loss, is the plasmon at 20.62 eV.", "For light polarised along c, the ε₂ of the transitions between bands is already over 1 at 0.3 eV, the lowest energy that is looked at, so no onset is given. A clear window, in which it stays under 1 just above the plasmon, is looked for only where the plasmon lies under 5 eV.", "At 633 nm, depending on the polarisation, it reflects 53% across c and 51% along c, a contrast of 2 points.", "The absorption of a small sphere of it in water has no strong, clear peak between 0.5 and 5 eV, but rises to 39 μm² per μm³ by 5 eV. The sphere's plasmon needs ε₁ near −3.5 and a small ε₂.", "From 6.36 eV to 7.51 eV, ε₁ is negative for one polarisation and positive for another, and that is the widest of several such stretches. But to count as hyperbolic it has to be larger in size than ε₂ in both, and no such range is 0.05 eV wide. Within that stretch it comes nearest at 6.96 eV, where ε is 0.93 + 8.6i across c and −2.0 + 9.0i along c.", "The remaining notes are on the crystal's structure and ground state.", "Spin–orbit coupling takes the ground state's density of states at the Fermi level from 0.20 to 0.15 per eV per atom."]}, "run_times": {"this_property": ["r²SCAN single point with independent-particle optics (16 atoms, 245 k-points, 205 bands, k·p interpolation between the k-points): 2.0 min on 4 vCPUs (AMD EPYC)."]}}